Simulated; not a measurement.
{"film": "amorphous In–Zn oxide (In:Zn = 1:5)", "defect": "one H in an oxygen vacancy", "series": "Single H atoms in oxygen vacancies in amorphous In–Zn oxide (In:Zn = 1:5), from site to site", "method": "Plane-wave PAW DFT in our DFT code, at the one k-point (¼, ¼, ¼) and at the film's own fixed lattice. r²SCAN found the structures, with the middle of a smooth cutoff at 330 eV in the searches and then at 540 eV. HSE06, DD-PBE0 and HISS are single points at those structures, at 510 eV. DD-PBE0 has 1/ε∞ = 0.253 of exact exchange, by the film's calculated ε∞, and HISS is a double range-separated hybrid. An even number of electrons was relaxed without spin, and then tested for a lower magnetic state in r²SCAN, but in the hybrids only at saddles with a narrow gap. \"HSE06, relaxed\" is no single point, but has each structure converged again in HSE06. At each charge DFT relaxed starting structures about the site, and for a full shell that stayed there a learned potential proposed more. The lowest form at the site was taken, which needn't be the lowest in the cell. Where hops were searched, it then settled, step by step, into any lower minimum that it reaches with its electrons kept, either over less than 0.2 eV or, if that minimum is no hop away, by a way no higher than its lowest hop. Values are for the settled form unless they say otherwise. Only forms with the H on metal were searched, and a hydroxyl beside trapped electrons may lie lower. Further electrons count as the defect's if a metal within 4.2 Å of the H has a good share of them, so their trap may be a new bond beside it. Some starts at −1 moved metals or an O by 1 to 3 Å to make room for one, and how fast such a form arises is unknown. The learned potential followed up only the first round of those starts, and only where that gave a new or lower form. A formation energy has the Fermi level at the conduction edge, counts O from ½O₂ and H from ½H₂ at rest, and has Kumagai and Oba's correction for a charge's images. A level (q/q′) is the Fermi level at which those charges tie. Levels are counted from the same method's conduction edge in the perfect cell, with its atoms at rest, so a negative one is in the gap and a positive one in the band. That edge is at Γ, from a 2×2×2 mesh. Electrons that spread over more than a quarter of the atoms are the band's, and give no value. Atoms' shares and charges, lengths and harmonic wavenumbers are r²SCAN's. A free energy adds the ideal gas and three modes for each atom that comes or goes, and no other change in the film's vibrations or edges. To see whether the glass itself had relaxed, each full shell's form was undone, with any missing O put back in the best of up to 25 holes. A form one hop away wasn't, and may include such a gain. It's the end of one of the lowest few hops, and others may end lower. In, Ga and Zn count as bonded to O within 2.65, 2.35 and 2.5 Å, and to H within 2.45, 2.2 and 2.25. A bond to O is broken or made if it passes that by 0.15 Å on both sides. Coordinates are in Å from the O, the vacant site, the H or the middle of two H.", "film's_making": "The film is modelled by 6 cubic, periodic and stoichiometric cells of 150 atoms, with no surface and no hydrogen of their own. A learned potential cooled each from a melt, at 30 K/ps from 1,900 to 700 K, at no pressure. Most compositions were cooled more slowly, but those like this one then tend to crystallise. 2 more of this film's cells were dropped for beginning to crystallise. r²SCAN relaxed the cells to zero pressure, though a cube keeps a shear stress of about 1 GPa, and aged them: it put a vacancy (neutral, and +2) or a proton at each O, or a hydride beside each metal atom, relaxed, undid that and relaxed again, and kept any form that was over 0.04 eV lower with no O–O or metal–metal bond. A wider search can still find lower ones. A sputtered or ALD film isn't made so, and its structure may differ.", "known_errors": "At 34 sites r²SCAN's search was repeated with twice the effort and another seed. Of their 60 forms, 49 kept their energy within 0.05 eV. Seven came out lower, by up to 0.4 eV (about 30% of r²SCAN's gap), and four higher, by up to 0.75. Forms in five compositions were relaxed again in cells eight times as large, in r²SCAN at the lower cutoff and with no new search. Some bare vacancies then gave their electrons to the band, and fell by 0.4 to 1.5 eV (30% of r²SCAN's gap or more), so the small cell can hold forms that a film wouldn't. They were all three neutral ones whose filled level lay within 0.3 eV of the conduction edge, three of 13 from there to 0.7, and seven of nine at +1 within 0.6, but none of 13 deeper forms. With electrons kept at the defect, 39 levels moved by 0.05 eV (root mean square; 4% of that gap), and 81 formation energies by 0.06, but 20 others, in which more than five atoms move over 0.5 Å, by 0.18 (15%). At the same structures, 16 r²SCAN levels differed in VASP by 0.04 eV, and 40 formation energies by 0.07 (root mean squares; 3 and 5% of the gap). From each method's conduction edge, 29 levels lay on average 0.57 eV higher in r²SCAN than in the RPA with G₀W₀'s edge, and 0.40 higher in HSE06 (19 and 14% of G₀W₀'s gap). DD-PBE0's and HISS's differed from the RPA's by 2 and 5% of it (root mean squares), though their gaps are 17% wider. Those tests were made before starts that rearrange the film were added at −1. With about twice the starts, that form's energy then stayed within 0.05 eV at 11 of 16 sites, fell at two, by up to 0.7 eV (about half of r²SCAN's gap), and rose at three, by up to 0.5. In cells eight times as large, 20 forms with two electrons trapped beside one H were relaxed again too. Five of the nine whose filled level lay over r²SCAN's conduction edge or within 0.3 eV of it gave them to the band, but none of 11 deeper ones. With their electrons kept, their levels moved by 0.05 eV (root mean square; 3% of r²SCAN's gap). ", "lab_check": "We found no measured thermodynamic level or formation energy of this defect in an amorphous film, so those and their trends with composition are unchecked. In crystalline ZnO, r²SCAN makes H on an O site a shallow donor, as is observed. Five of hydrogen's harmonic wavenumbers in crystalline ZnO and In₂O₃ were 5.3% from measured ones in r²SCAN (root mean square, with the stretches' anharmonicity taken out), which just misses our bar of 5%. This defect's two were 8% low and 5% high. HSE06's gap of amorphous InGaZnO₄ is 21% under measured ones, and DD-PBE0's and HISS's are 8 to 9% over.", "cell": {"atoms": "In12 Zn60 O78", "side_Å": 12.18, "film's_density_g/cm³": 5.92}, "site": "cell 5, site 104 (In2Zn2), an O that was chosen at random, apart from its cell's others, but its defect then led to a lower form of the cell, in which it needn't be a typical one", "that_O_in_the_perfect_film": {"its_metals_(and_how_many_O_each_has)": "Zn at 2.01 Å (4 O), In at 2.16 Å (6 O), Zn at 2.20 Å (5 O), In at 2.23 Å (6 O)", "Bader_charge_e": -1.31, "electron's_potential_energy_over_the_mean_at_O_eV": 0.27, "atoms_within_3.5_Å_xyz": "O 0.00 0.00 0.00; Zn 0.81 -0.90 1.60; In 0.76 2.02 -0.02; Zn -0.17 0.20 -2.18; In -2.19 0.39 0.18; O -1.90 -0.65 -1.69; In -1.06 -2.45 -0.54; Zn 2.67 -0.85 -0.57; O -1.52 2.42 0.33; O 1.89 -0.24 -2.23; O 1.22 1.84 2.02; O 0.09 -2.76 1.21; O -0.13 2.20 -2.13; O 2.70 -0.75 1.40; O -2.54 -1.78 0.75; O -0.39 -0.79 3.13"}, "cell's_gap_eV": {"r²SCAN": 1.04, "HSE06": 2.18, "DD-PBE0": 2.9, "HISS": 3.07, "HSE06, relaxed": 2.21}, "calculated_static_permittivity_in_the_correction": 12.1, "charges": [{"charge": "+1", "starting_structures": "23", "hydrogen_is": "H on metal", "hydrogen": [{"nearest_O_Å": 2.694, "its_metals": "Zn at 1.82 Å (3 O), In at 2.04 Å (5 O)", "Bader_charge_e": -0.5}], "from_the_chosen_site_Å": 0.26, "film's_change": {"furthest_move": "O by 0.19 Å"}, "atoms_within_3.5_Å_xyz": "H 0.00 0.00 0.00; Zn 0.62 -0.97 1.42; In 0.60 1.94 -0.18; Zn -0.37 0.17 -2.46; In -2.54 0.31 0.03; O -1.95 -0.69 -1.73; O 1.03 1.74 1.86; O -1.67 2.23 0.18; Zn 2.54 -0.97 -0.74; O 1.63 -0.33 -2.34; O 2.50 -0.84 1.22; O -0.10 -2.80 1.00; In -1.33 -2.65 -0.69; O -0.29 2.11 -2.27; O -0.56 -0.89 2.94; O -2.74 -1.84 0.60; Zn -0.18 1.10 3.20; O 2.57 2.10 -1.06", "H's_wavenumbers_cm⁻¹": [1044, 926, 607], "formation_energy_eV": {"r²SCAN": 2.9, "HSE06": 2.89, "DD-PBE0": 3.21, "HISS": 3.47, "HSE06, relaxed": 2.91}, "of_which_the_images'_correction_in_r²SCAN_eV": 0.13, "to_add_for_a_free_energy_eV": {"for its O, against 0.2 bar of O₂": {"100 °C": -0.38}, "for its H, against 0.05 bar of H₂": {"100 °C": 0.27, "250 °C": 0.39}, "note": "Those two gases can't be in equilibrium together. In H₂, water sets a far lower potential for O, which wasn't calculated."}}, {"charge": "0", "starting_structures": "9, of which 8 gave electrons to the conduction band", "hydrogen_is": "H on metal", "hydrogen": [{"nearest_O_Å": 2.693, "its_metals": "Zn at 1.88 Å (3 O), In at 1.89 Å (4 O)", "Bader_charge_e": -0.46}], "trapped_electrons": {"of_the_highest_filled_level": "Zn with 3 O has 18% (and gains 0.29 e), Zn with 4 O has 11% (and gains 0.22 e), In with 5 O has 4% (and gains 0.11 e)", "closest_of_those_metals": "Zn–Zn at 3.00 Å, against 3.17 in the perfect film"}, "from_the_chosen_site_Å": 0.38, "film's_change": {"furthest_move": "O by 2.62 Å", "move_over_0.5_Å": "1 O and 1 Zn", "bonds_broken": "2 In–O and 1 Zn–O", "bonds_made": "1 In–O and 2 Zn–O"}, "trapped_electrons'_Kohn–Sham_level_eV": {"r²SCAN": 0.08, "HSE06": -0.39, "DD-PBE0": -1.05, "HISS": -0.83, "HSE06, relaxed": -0.39}, "formation_energy_eV": {"r²SCAN": 6.2, "HSE06": 6.14, "DD-PBE0": 6.18, "HISS": 6.73, "HSE06, relaxed": 6.14}}, {"charge": "−1", "starting_structures": "115, of which 94 gave electrons to the conduction band, 4 trapped their charge elsewhere in the film and 1 went to another place or bonding", "hydrogen_is": "H on metal", "hydrogen": [{"nearest_O_Å": 2.487, "its_metals": "In at 1.81 Å (5 O), Zn at 2.14 Å (4 O)", "Bader_charge_e": -0.47}], "trapped_electrons": {"of_the_highest_filled_level": "In with 4 O has 17% (and gains 0.61 e), In with 4 O has 13% (and gains 0.49 e)", "closest_of_those_metals": "In–In at 2.97 Å, against 3.14 in the perfect film"}, "from_the_chosen_site_Å": 0.57, "film's_change": {"furthest_move": "O by 1.28 Å", "move_over_0.5_Å": "2 O and 1 Zn", "bonds_broken": "2 In–O", "bonds_made": "2 In–O and 2 Zn–O"}, "atoms_within_3.5_Å_xyz": "H 0.00 0.00 0.00; In 0.41 1.75 0.26; Zn -0.55 0.10 -2.07; Zn 2.18 -1.12 -0.21; O 1.47 -0.51 -1.94; In -2.62 0.01 0.30; O -1.90 2.03 0.58; O -0.42 2.08 -1.91; O 0.71 1.69 2.32; O 2.28 -0.98 1.73; O -2.45 -0.05 -1.82; In -1.49 -2.72 0.07; O 2.42 2.01 -0.62; Zn 0.81 -1.71 2.65", "H's_wavenumbers_cm⁻¹": [1445, 695, 555], "trapped_electrons'_Kohn–Sham_level_eV": {"r²SCAN": 0.25, "HSE06": -0.28, "DD-PBE0": -0.94, "HISS": -0.74, "HSE06, relaxed": -0.39}, "formation_energy_eV": {"r²SCAN": 5.45, "HSE06": 5.05, "DD-PBE0": 4.76, "HISS": 5.21, "HSE06, relaxed": 5.01}, "of_which_the_images'_correction_in_r²SCAN_eV": 0.09, "to_add_for_a_free_energy_eV": {"for its O, against 0.2 bar of O₂": {"100 °C": -0.38}, "for its H, against 0.05 bar of H₂": {"100 °C": 0.28}, "note": "Those two gases can't be in equilibrium together. In H₂, water sets a far lower potential for O, which wasn't calculated."}}], "level_(+1/−1)_from_the_conduction_edge_eV": {"r²SCAN": 1.27, "HSE06": 1.08, "DD-PBE0": 0.77, "HISS": 0.87, "HSE06, relaxed": 1.05}, "stable_charge_at_the_conduction_edge,_before_any_hop": {"r²SCAN": "+1", "HSE06": "+1", "DD-PBE0": "+1", "HISS": "+1", "HSE06, relaxed": "+1"}, "those_methods_agree_on_it": true, "notes": ["Adding this defect and undoing it lowered the cell by 0.08 eV in r²SCAN, so the search began again from the lower cell, in which the chosen O may have moved, and all values are counted from that.", "At charge 0, in r²SCAN, HSE06 and relaxed HSE06, the highest filled level lies over the conduction edge or within 0.6 eV of it, so in a larger cell the band may take its electrons.", "At charge 0, the form given is a separate and much higher structure, and not the lowest charge's form with one electron fewer, so no level is taken from it.", "At charge −1, in r²SCAN and HSE06, the highest filled level lies over the conduction edge or within 0.3 eV of it, so in a larger cell the band may take its electrons.", "At charge −1, a start whose charge was trapped further off, and so doesn't count as this defect's, lay 0.2 eV lower in the search."], "note_on_the_runs": "A run of rough relaxations has up to four, with the time of all and the steps of the longest.", "run_times": ["rough r²SCAN relaxations of a search, in our DFT code, 14 runs (150 atoms): 36 to 293 s each on 8 vCPUs (AMD EPYC).", "relaxations with a learned potential, and not DFT, 2 runs (150 atoms): 5 to 6 s each on one shared H100.", "rough r²SCAN relaxations of a search, in our DFT code, 71 runs (150 atoms): 37 to 2,389 s each on 4 vCPUs (AMD EPYC, AMD EPYC 9755, Intel Xeon).", "r²SCAN relaxation and single point, in our DFT code, 5 runs (150 atoms): 136 to 404 s each on 8 vCPUs (AMD EPYC, AMD EPYC 9755, Intel Xeon).", "single points in HSE06, DD-PBE0, HISS, with the search for lower states, in our DFT code, 4 runs (150 atoms): 38 to 130 s each on one H100.", "HSE06 relaxation and single point, in our DFT code, 4 runs (150 atoms): 23 to 52 s each on one H100.", "r²SCAN force constants by finite differences, in our DFT code, 3 runs (150 atoms): 151 to 448 s each on 8 vCPUs (AMD EPYC, AMD EPYC 9755, Intel Xeon).", "the molecule O₂ in each method, in our DFT code (2 atoms): 44 s on one H200.", "the molecule H₂ in each method, in our DFT code (2 atoms): 64 s on one H200.", "single points in r²SCAN, HSE06, DD-PBE0, HISS, with the search for lower states, in our DFT code (150 atoms): 114 s on one H100.", "single points in HSE06, with the search for lower states, in our DFT code (150 atoms): 44 s on one H100."]}